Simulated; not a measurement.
{"material": "amorphous Si₅₃B₂₆C₁₄N₇ at 2.042 g/cm³", "family": "covalent amorphous films", "design": {"base": "Si", "second": "B", "second_percent": 26, "third": "N", "third_percent": 7, "fourth": "C", "fourth_percent": 14, "packing": 82}, "nominal_atomic_percent": {"B": 26.0, "C": 14.0, "N": 7.0, "Si": 53.0}, "method": "One cell of this glass, which learned potentials quenched from the melt and DFT then relaxed. One cell's values scatter about the glass's. Springs hindered gas molecules from forming while it was hot, and where there is Si they also hinder any O from bonding to C or H. The density is an input. So fast a quench leaves far more dangling bonds than a real film has, and the composition may really crystallise or unmix. VASP then calculated the cells in r²SCAN+rVV10 at one k-point, without spin. A cell counts as relaxed if no force is over 0.15 eV/Å. A learned potential proposes how the ions follow a strain or a field, and directions in which it slides are pinned. That can leave one cell's modulus a fifth too high. The moduli are Voigt's averages, an upper bound. Neighbours are counted within 0.4 Å of the sum of their covalent radii but not across four-membered rings, and their means are over the atoms other than hydrogen. The mean bond length averages each kind of bond's median, and leaves out bonds to hydrogen. The formation energy is from the elements' crystals and molecules, whose runs had their own cutoff and k-meshes, with no correction. The electrons' responses are plain r²SCAN's. The spectrum is of independent electrons on a finer mesh, with the empty bands raised by HSE06's shift. The index is at 633 nm, from ε∞ in a finite field, with that spectrum's dispersion. A defect's absorption can pull a cell's index below √ε∞.", "check_against_measurements": {"summary": "Against measurements on deposited films, at their measured densities, this method's mean error, and its root-mean-square error in a change, were: Young's modulus 15% high and 31% (9 cases, and 4 with no value); index 31% high and 76% (10 cases, and 7 with no value); dielectric constant κ 4% low and 23% (13 cases, and 1 with no value). Over amorphous materials of all sorts, they were 1% high and 2% for 50 bond lengths, and 1% high and 13% for 53 coordination numbers. The index did no better than predicting no change. No formation energy or thermal conductivity was compared.", "properties": {"Young's modulus": {"bar": "missed, with an error in a change of 31%, against a bar of 22% and 143% for predicting no change", "least_change_taken_as_resolved": "37%"}, "dielectric constant κ": {"bar": "missed, with an error in a change of 23%, against a bar of 15% and 40% for predicting no change", "least_change_taken_as_resolved": "27%"}, "mean bond length": {"bar": "missed, with an error in a change of 2.7% among films, against a bar of 2% and 22% for predicting no change", "least_change_taken_as_resolved": "4%"}, "mean coordination number": {"bar": "missed, with an error in a change of 13% (15% among films), against a bar of 10% and 69% for predicting no change", "least_change_taken_as_resolved": "17%"}}, "failed": {"refractive index": "an error in a change of 76%, against a bar of 3.5% and 18% for predicting no change"}}, "atoms_in_the_cell": {"B": 25, "C": 14, "N": 7, "Si": 52}, "density_g_per_cm3": 2.042, "youngs_modulus_gpa": 113.541, "mean_coordination": 3.776, "mean_bond_length_angstrom": 2.049, "formation_energy_ev_per_atom": 0.291, "pressure_gpa": -5.819, "bulk_modulus_gpa": 64.858, "shear_modulus_gpa": 46.986, "hse06_gap_between_levels_at_gamma_ev": 0.606, "failures": ["It gave no response to a field. Its ε∞ was very uneven or far too large, as a level in the gap can make it, and is left out."], "structure_from_the_learned_potential": {"cubic_cell_side_angstrom": 11.754, "positions_angstrom": {"B": [[10.104, 8.014, 4.207], [3.881, 1.059, 1.825], [5.75, 1.645, 8.595], [9.175, 9.023, 5.169], [6.811, 9.789, 1.128], [7.2, 3.586, 5.421], [9.768, 3.262, 1.931], [2.004, 11.159, 6.872], [10.428, 1.422, 1.589], [4.555, 6.917, 6.516], [8.216, 1.212, 5.708], [5.519, 1.164, 10.084], [5.811, 5.619, 4.089], [9.393, 10.978, 1.112], [3.239, 9.53, 2.132], [1.716, 6.437, 8.367], [8.56, 9.332, 0.999], [4.54, 5.724, 5.224], [8.812, 5.434, 1.042], [9.212, 10.47, 11.264], [8.436, 10.767, 4.036], [9.952, 2.935, 8.722], [8.258, 10.517, 2.304], [2.486, 10.395, 8.476], [6.577, 9.853, 5.915]], "C": [[10.867, 11.706, 1.323], [11.413, 2.755, 5.455], [10.473, 10.658, 10.33], [9.29, 7.116, 3.283], [0.906, 0.193, 7.517], [6.219, 1.979, 7.203], [9.216, 0.198, 4.894], [9.412, 10.846, 7.793], [6.947, 0.854, 6.539], [0.93, 2.796, 5.464], [7.095, 4.703, 4.281], [6.074, 3.202, 6.481], [8.613, 2.735, 5.508], [7.851, 9.692, 5.115]], "N": [[9.989, 2.476, 0.663], [10.172, 4.019, 7.955], [10.218, 2.181, 2.826], [9.288, 4.56, 2.2], [9.741, 1.842, 9.485], [9.816, 5.306, 5.345], [0.003, 0.618, 8.18]], "Si": [[2.332, 7.991, 3.14], [10.076, 10.623, 6.044], [10.493, 9.451, 8.804], [6.763, 5.725, 0.746], [4.447, 5.802, 10.206], [3.734, 4.396, 3.866], [2.989, 7.243, 5.294], [1.637, 7.888, 10.697], [5.0, 8.823, 1.334], [2.792, 11.414, 2.862], [0.464, 10.81, 2.294], [3.927, 0.904, 11.332], [6.776, 5.91, 10.194], [4.313, 9.564, 8.823], [2.245, 11.264, 10.442], [10.404, 5.453, 9.26], [5.29, 6.642, 2.301], [9.495, 7.392, 8.194], [2.725, 4.87, 11.655], [9.947, 1.843, 4.449], [6.98, 0.056, 1.402], [8.984, 2.52, 11.029], [6.038, 11.068, 9.417], [5.949, 3.428, 3.262], [4.419, 4.147, 6.562], [0.645, 9.837, 5.9], [5.937, 3.534, 0.909], [5.709, 8.459, 7.198], [0.945, 5.715, 10.101], [3.633, 5.929, 8.032], [9.959, 3.818, 6.175], [7.466, 11.025, 7.518], [10.386, 6.901, 5.916], [5.604, 1.022, 3.102], [8.865, 5.381, 3.776], [6.871, 1.702, 11.467], [7.282, 7.906, 9.051], [8.804, 4.835, 10.842], [3.02, 5.903, 2.09], [1.138, 8.905, 8.611], [5.614, 11.636, 5.336], [2.765, 2.666, 5.374], [1.924, 9.652, 0.521], [0.98, 7.229, 6.654], [10.251, 0.216, 8.997], [4.089, 8.088, 10.781], [7.441, 9.759, 10.835], [9.004, 7.393, 1.548], [0.077, 11.192, 11.502], [0.17, 8.913, 3.717], [3.177, 0.258, 5.323], [3.665, 2.851, 0.812]]}}, "structure_relaxed_by_dft": {"cubic_cell_side_angstrom": 11.754, "positions_angstrom": {"B": [[10.172, 7.981, 4.128], [3.964, 1.051, 1.839], [5.712, 1.69, 8.633], [9.151, 8.934, 5.061], [6.801, 9.801, 1.124], [7.203, 3.577, 5.43], [9.769, 3.235, 1.925], [1.985, 11.194, 6.853], [10.396, 1.393, 1.586], [4.579, 6.871, 6.56], [8.2, 1.203, 5.732], [5.516, 1.123, 10.09], [5.827, 5.68, 4.101], [9.411, 10.928, 1.095], [3.231, 9.54, 2.111], [1.69, 6.48, 8.443], [8.495, 9.337, 0.953], [4.554, 5.733, 5.208], [8.931, 5.4, 1.03], [9.225, 10.441, 11.201], [8.376, 10.734, 4.004], [9.932, 2.987, 8.785], [8.222, 10.514, 2.256], [2.496, 10.438, 8.486], [6.595, 9.839, 5.928]], "C": [[10.846, 11.692, 1.311], [11.383, 2.687, 5.474], [10.504, 10.681, 10.305], [9.237, 7.135, 3.255], [0.891, 0.228, 7.485], [6.206, 2.001, 7.229], [9.162, 0.163, 4.867], [9.403, 10.798, 7.76], [6.946, 0.858, 6.575], [0.918, 2.722, 5.406], [7.101, 4.698, 4.302], [6.077, 3.219, 6.516], [8.605, 2.724, 5.535], [7.842, 9.602, 5.093]], "N": [[9.978, 2.452, 0.649], [10.187, 4.042, 7.97], [10.177, 2.148, 2.818], [9.333, 4.547, 2.212], [9.706, 1.827, 9.463], [9.831, 5.299, 5.335], [11.741, 0.662, 8.142]], "Si": [[2.376, 7.993, 3.153], [10.035, 10.598, 6.001], [10.5, 9.447, 8.8], [6.783, 5.803, 0.782], [4.428, 5.827, 10.24], [3.736, 4.403, 3.859], [3.027, 7.25, 5.331], [1.616, 7.871, 10.719], [4.993, 8.838, 1.327], [2.815, 11.43, 2.856], [0.481, 10.802, 2.263], [3.963, 0.895, 11.41], [6.76, 5.906, 10.222], [4.316, 9.547, 8.838], [2.256, 11.299, 10.454], [10.414, 5.451, 9.278], [5.32, 6.694, 2.334], [9.507, 7.389, 8.221], [2.742, 4.886, 11.685], [9.93, 1.814, 4.447], [6.946, 0.102, 1.435], [8.98, 2.491, 11.008], [6.061, 11.024, 9.419], [5.947, 3.451, 3.264], [4.466, 4.257, 6.594], [0.614, 9.848, 5.912], [5.999, 3.558, 0.931], [5.695, 8.432, 7.215], [0.919, 5.7, 10.148], [3.595, 5.951, 8.085], [9.984, 3.798, 6.185], [7.463, 10.98, 7.495], [10.405, 6.9, 5.948], [5.633, 1.051, 3.17], [8.846, 5.349, 3.788], [6.88, 1.7, 11.471], [7.284, 7.864, 9.033], [8.783, 4.804, 10.803], [3.032, 5.917, 2.104], [1.143, 8.962, 8.647], [5.61, 11.637, 5.351], [2.72, 2.684, 5.251], [1.891, 9.679, 0.512], [1.008, 7.31, 6.655], [10.248, 0.215, 8.942], [4.09, 8.101, 10.787], [7.456, 9.669, 10.792], [8.884, 7.382, 1.492], [0.098, 11.287, 11.472], [0.231, 8.922, 3.724], [3.177, 0.262, 5.331], [3.723, 2.882, 0.799]]}}, "run_times": ["melt and quenches on learned NEPs in LAMMPS, and an anneal on PET-MAD-S 1.6, 6 runs (98 to 102 atoms): 5,712 to 9,051 s each on 4 vCPUs (AMD EPYC).", "r²SCAN+rVV10 relaxation in VASP, 6 runs (98 to 102 atoms): 928 to 3,614 s each on 16 vCPUs (AMD EPYC).", "r²SCAN response to a field in VASP, with no result, 2 runs: 95 to 6,947 s each on 16 vCPUs (AMD EPYC).", "r²SCAN+rVV10 elastic constants in VASP, 5 runs (98 to 102 atoms): 710 to 2,274 s each on 16 vCPUs (AMD EPYC, Intel Xeon).", "HSE06 levels in VASP, 4 runs (98 to 102 atoms): 91 to 124 s each on 16 vCPUs (AMD EPYC, Intel Xeon).", "r²SCAN optical spectrum in VASP, 4 runs (98 to 102 atoms): 363 to 687 s each on 16 vCPUs (AMD EPYC, Intel Xeon).", "r²SCAN response to a field in VASP, 2 runs (98 to 102 atoms): 2,573 to 2,962 s each on 16 vCPUs (AMD EPYC, Intel Xeon).", "a step, with no result, 2 runs: 12,950 to 13,525 s each on 16 vCPUs (AMD EPYC, Intel Xeon).", "r²SCAN+rVV10 force constants in VASP, 2 runs (98 to 102 atoms): 719 to 914 s each on 16 vCPUs (AMD EPYC).", "r²SCAN+rVV10 elastic constants in VASP, with no result: 510 s on 16 vCPUs (AMD EPYC)."]}